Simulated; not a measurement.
{"formula": "YScMgCo", "space_group": "P4mm", "property": "optical response and colour of a metal", "method": {"name": "r²SCAN", "program": "dft", "known_error": "In our tests on 21 metals, its reflectance near 633 nm missed the measured one by 4 percentage points in the median, but by 19 to 28 in copper, TiN and AuAl₂, and in an earlier test by 38 in VN."}, "notes": ["The spectrum is that of independent particles, without local fields or spin–orbit coupling. The free electrons' damping isn't calculated, but taken as 0.1 eV. The transitions between bands are smeared by 0.1 eV, and their lifetimes, which would smooth peaks and dips, are left out.", "A reflectance is a flat surface's at normal incidence, and the colour is that of its mirror reflection in daylight. They and ε are means over polarisations. The film is free-standing and has that mean ε, and the sunlight is AM1.5G. The sphere is far smaller than the wavelength, and a value for a range is a mean over photon energy. The dip is the lowest clear local minimum from 390 to 750 nm, and its place is only rough.", "These are the figures of the magnetic order that is given, and can change much with that order. The plasma energy and colour can be far off if the moments are false.", "The lowest plasmon is taken as the first energy at which ε₁ rises through zero with an ε₂ under 2, or under 5 if that zero is sharp. The strongest peak of energy loss can lie far higher. Over 8 eV ε₁ often grazes zero, so the plasmon can be many eV wide, and another zero could have counted. Its energy hasn't been tested against measurement.", "The remaining notes are on the crystal's structure and ground state.", "r²SCAN puts the magnetic metals Cr, Fe and Co too low in energy beside many of their compounds, so one that has been made can seem unstable, most of all where that element is among its competing phases.", "r²SCAN can give a metal moments that are too large, or that the real one lacks, and can choose the wrong order."], "structure": {"cell": {"a": 3.327, "c": 7.869}, "sites": [["Y", "1a", 0, 0, 0], ["Sc", "1a", 0, 0, 0.3982], ["Mg", "1b", 0.5, 0.5, 0.6806], ["Co", "1b", 0.5, 0.5, 0.2225]], "relaxed_in": "r²SCAN", "starting_structure": "a calculated one from the Alexandria database"}, "values": {"unscreened_plasma_energy_of_free_electrons_eV": 3.33, "least_unscreened_plasma_energy_over_polarisations_eV": 2.42, "polarisation_of_plasmon_and_onset": "across c", "lowest_plasmon_eV": 12.38, "interband_onset_eV": null, "reflectance_percent": {"450 nm": 54, "550 nm": 52, "633 nm": 49, "650 nm": 49}, "permittivity_at_633_nm": {"ε1": 1.4, "ε2": 16}, "dip_in_reflectance": {"wavelength_nm": 620, "reflectance_percent": 49}, "interband_ε2": {"0.5 eV": 49, "0.75 eV": 49, "1 eV": 31, "1.25 eV": 20, "1.5 eV": 18, "2 eV": 16, "3 eV": 9.6, "5 eV": 6.6}, "colour_CIELAB": {"L*": 77, "a*": -3, "b*": -2, "C*": 3}, "sunlight_absorbed_by_an_opaque_piece_percent": 45, "daylight_through_a_10_nm_film_percent": 26, "width_of_hyperbolic_range_eV": 0.0, "absorption_of_a_small_sphere_in_water_um2_per_um3": {"400 to 700 nm": 19, "700 to 1350 nm": 6.9}, "mean_interband_ε2_from_800_to_2500_nm": 33}, "ground_state": {"method": "r²SCAN", "program": "dft", "energy_above_hull_meV_per_atom": 31, "magnetic_order": "ferromagnetic"}, "notes_on_the_results": {"notes": ["The free electrons' plasma energy is 3.33 eV (3.7 across c and 2.4 along c). The plasmon is given for light polarised across c, where the crystal conducts best. That polarisation's ε₁ first rises through zero at 1.45 eV, but with an ε₂ of 15 that is too damped to count as a plasmon. The lowest zero that is sharp, or has little loss, is the plasmon at 12.38 eV.", "Up to 8 eV, the mean ε₂ of the transitions between bands has a local peak of 54 at 0.6 eV. For light polarised across c, the ε₂ of the transitions between bands is already over 1 at 0.3 eV, the lowest energy that is looked at, so no onset is given. A clear window, in which it stays under 1 just above the plasmon, is looked for only where the plasmon lies under 5 eV.", "At 633 nm, by axis, ε is 2.8 + 15i across c and −1.4 + 18i along c. Depending on the polarisation, it reflects 47% across c and 54% along c, a contrast of 7 points.", "The absorption of a small sphere of it in water has no strong, clear peak between 0.5 and 5 eV, but rises to 77 μm² per μm³ by 5 eV. The sphere's plasmon needs ε₁ near −3.5 and a small ε₂.", "From 1.46 eV to 2.40 eV, ε₁ is negative for one polarisation and positive for another, and that is the widest of several such stretches. But to count as hyperbolic it has to be larger in size than ε₂ in both, and no such range is 0.05 eV wide. Within that stretch it comes nearest at 2.22 eV, where ε is 2.1 + 17i across c and −2.3 + 19i along c."]}, "run_times": {"this_property": ["r²SCAN single point with independent-particle optics (4 atoms, 3,136 k-points, 1,568-point k-mesh for the optics, 68 bands, k·p interpolation between the k-points, spin-polarised): 55 s on 16 vCPUs (AMD EPYC)."]}}